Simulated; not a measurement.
{"formula": "SiC", "crystal": "3C-SiC", "space_group": "F-43m", "property": "how much a point defect lowers the lattice thermal conductivity", "of": {"defect": "Bi on Si's site", "site": "4a (0, 0, 0)", "charge": 1, "unpaired_electrons": 0, "guest's_distance_from_that_site_in_r²SCAN_Å": 0.0, "masses_amu": {"Bi": 209.0, "Si": 28.1}, "1e20_per_cm3_as_percent_of_the_atoms": 0.1}, "series": ["Defects on Si's site in 3C-SiC, at a charge of +1, as scatterers of heat", "Bi on Si's site in 3C-SiC, at each charge, as a scatterer of heat", "Bi on Si's site in different crystals, at a charge of +1, as a scatterer of heat"], "method": {"programs": "VASP 6.6.1 for the forces, phono3py 4.13 for three-phonon scattering and the Boltzmann equation, FourPhonon 1.3 for four-phonon scattering, and our own scripts for the sum over the three lowest branches, isotope scattering (by Tamura's formula), relaxations, force constants and T-matrix", "steps": ["The defect's spin and starting structure were taken from a separate search of ours in VASP, among several structures. By that search's energies in r²SCAN, set against HSE06's band edges, this is its stable charge for Fermi levels from 0 to 2.19 eV above the valence-band top, in a gap of 2.23 eV.", "It was relaxed in r²SCAN in supercells of 64 and 216 sites, and from r²SCAN's structure in HSE06 and in PBEsol in 64, each at that method's own lattice constants, in a uniform background charge. Since one k-point can distort a defect in the small supercell, r²SCAN relaxed it there with 4 symmetric ones, and the force that one alone then leaves was taken out of the other two methods' relaxations. Its distances and stretching constants are given for the large supercell in r²SCAN, and for the small one in the other two.", "In each of those, force constants were calculated for the guest and its first neighbours, and for any far-moved or spin-bearing atoms and their neighbours, by moves of ±0.02 Å, with symmetry used for equivalent atoms. In r²SCAN's small supercell that was done for the nearest 17 atoms, out to about the second neighbours, and every method takes the outer ones' part from there. HSE06 and PBEsol take the change from the small supercell to the large one from r²SCAN. Further out, to about 8 Å, the change in the force constants comes from the defect's strain and the pure crystal's third-order constants.", "Each phonon's rate of scattering is the T-matrix's, which holds to all orders for one defect in an endless crystal (after Mingo and others, 2010). It's averaged over the defect's orientations, multiplied by the concentration, and added to the phonon's other rates. A rate that is given for a frequency is a weighted mean over the phonons within about 12% of it, each scaled to it as the fourth power (or within about 20% and as the square, for the pure crystal's). So near a sharp resonance it can be far from the rate at that very frequency. Mass and bonds interfere, so their separate parts don't add up to the whole. A resonance here is a frequency at which one scattering channel's phase shift rises through an odd multiple of π/2, where that channel scatters as strongly as it can. It may be sharp or very broad, and is counted only if the shift goes on by at least 0.1π before it falls back. The shifts are found with the crystal's spectrum smoothed over about 0.2% of its highest frequency, so a resonance that needs a sharper feature of that spectrum, such as a flat band's edge, isn't counted. In 200 tests on coarser grids of frequencies and wavevectors, 96% gave the same result within 3%. In the others the lowest resonance moved by up to 60%, or was found on only one grid.", "The pure crystal was relaxed in each method, at 0 K and with no thermal expansion. HSE06's was relaxed in r²SCAN with the hybrid's change in the forces and stress added, as found in a supercell of 64 atoms.", "Its harmonic force constants come from moving each atom by ±0.02 Å, in r²SCAN in a supercell of 216 atoms. HSE06's and PBEsol's are those, plus the method's own difference from r²SCAN in 64 atoms. Each supercell has one k-point, away from Γ, and a cutoff of 420 eV. The dipoles' long-range part has VASP's Born charges in PBEsol, and the electronic permittivity in r²SCAN from our DFT code. It's multiplied by 1.02 in HSE06 and 0.92 in PBEsol, as fitted to their distant force constants.", "Its third- and fourth-order constants were fitted to the forces in small, randomly shaken supercells, in r²SCAN and in PBEsol. HSE06 has no fit of its own. It takes r²SCAN's, with the third order multiplied by 1.02, the ratio of the two methods' cubic forces in one shaken supercell.", "The conductivity is the lattice's alone, with three-phonon, four-phonon and natural isotope scattering, and is a mean over directions unless one is named. Relaxation times were summed over a mesh of 29,791 wavevectors, except in the three lowest branches, which our own script summed over 6,000 distinct ones that crowd towards Γ. There the three- and four-phonon rates are interpolated, with the three-phonon ones near Γ calculated on meshes two and four times as fine. For longer waves than were calculated, both are taken to fall as the square of the frequency. What the full solution of the Boltzmann equation adds to the relaxation times' result was taken from a mesh of 9,261 wavevectors, and the tunnelling between branches was added."], "known_error": "This method missed our pass mark against measurements at 300 K. For 11 impurities that give few free carriers, r²SCAN's added thermal resistivity is typically off by a factor of 1.6, either way, where the mark was 1.5. The worst three are off by 2.5 to 3, and the conductivity itself typically by 22%. Of 21 pairs of their samples that differ clearly, 15 are in the right order. A twelfth impurity gave no result. It's much worse for dopants that give free carriers. For five in Si, 3C-SiC and GaN, the measured added resistivity is typically four times r²SCAN's, and can be far more, probably because the carriers' own scattering is left out. So these values aren't those of a crystal with that many free carriers. The change in the force constants is cut off beyond the nearest atoms, in every method alike. Against r²SCAN's own forces for a frozen sound wave, on ten dopants, that put the bonds' part of the scattering off by about 10% in the middle of the acoustic band, and by a typical factor of 1.5 (2.7 at worst) at the lowest frequencies tested, either way. Against published calculations of 12 defects, r²SCAN's added resistivity is within 40% for nine. For three shallow dopants it's about two to four times smaller than theirs, which we haven't explained."}, "results": {"r²SCAN": {"mean_conductivity_at_300_K_without_free_carriers_W_per_m_K": {"pure": 477, "1e17 per cm³": 471, "1e18 per cm³": 439, "1e19 per cm³": 338, "1e20 per cm³": 151, "1e21 per cm³": 34.6}, "defects_per_cm3_that_lower_it_by": {"a tenth": 1.4e+18, "half": 3.6e+19}, "with_1e20_defects_per_cm3": {"fall_at_300_K_percent": 68, "added_thermal_resistivity_at_300_K_m_K_per_kW": 4.5, "conductivity_at_300_K_with_part_of_the_scattering_W_per_m_K": {"the change of mass alone": 150, "the change of the bonds alone": 335}, "other_conductivities_W_per_m_K": {"at 200 K": {"pure": 921, "with_defects": 178}, "at 400 K": {"pure": 317, "with_defects": 129}, "at 600 K": {"pure": 190, "with_defects": 99.2}, "with boundaries that limit free paths to 20 nm, at 300 K": {"pure": 37.9, "with_defects": 31.0}, "with boundaries that limit free paths to 100 nm, at 300 K": {"pure": 115, "with_defects": 68.6}, "with boundaries that limit free paths to 1000 nm, at 300 K": {"pure": 282, "with_defects": 105}}, "below_which_half_of_the_heat_is_carried_by_relaxation_times_at_300_K": {"frequency_THz": {"pure": 5.7}, "free_path_nm": {"pure": 470}}, "mean_scattering_rates_of_phonons_at_300_K_per_ns": {"2 THz": {"by_the_defects": 5.9, "by_their_mass_alone": 4.7, "by_their_bonds_alone": 0.03, "in_the_pure_crystal": 1.9}, "3 THz": {"by_the_defects": 180, "by_their_mass_alone": 72, "by_their_bonds_alone": 0.21, "in_the_pure_crystal": 9.2}, "4 THz": {"by_the_defects": 590, "by_their_mass_alone": 910, "by_their_bonds_alone": 0.97, "in_the_pure_crystal": 8.1}, "6 THz": {"by_the_defects": 77, "by_their_mass_alone": 120, "by_their_bonds_alone": 12, "in_the_pure_crystal": 25}, "8 THz": {"by_the_defects": 65, "by_their_mass_alone": 63, "by_their_bonds_alone": 83, "in_the_pure_crystal": 28}, "12 THz": {"by_the_defects": 68, "by_their_mass_alone": 63, "by_their_bonds_alone": 31, "in_the_pure_crystal": 100}}}, "lowest_resonance": {"frequency_THz": 3.6}, "the_guest's_neighbours": [{"to": "4 C", "distance_Å": 2.15, "stretching_constant_eV_per_Å2": 12.9}], "Si's_neighbours_in_the_pure_crystal": [{"to": "4 C", "distance_Å": 1.89, "stretching_constant_eV_per_Å2": 10.0}], "principal_stiffnesses_against_moving_that_atom_alone_eV_per_Å2": {"Bi": [27.7, 27.7, 27.7], "Si in the pure crystal": [26.3, 26.3, 26.3]}}, "HSE06": {"mean_conductivity_at_300_K_without_free_carriers_W_per_m_K": {"pure": 517, "1e17 per cm³": 510, "1e18 per cm³": 474, "1e19 per cm³": 359, "1e20 per cm³": 157, "1e21 per cm³": 35.6}, "defects_per_cm3_that_lower_it_by": {"a tenth": 1.3e+18, "half": 3.3e+19}, "with_1e20_defects_per_cm3": {"fall_at_300_K_percent": 70, "added_thermal_resistivity_at_300_K_m_K_per_kW": 4.4, "conductivity_at_300_K_with_part_of_the_scattering_W_per_m_K": {"the change of mass alone": 156, "the change of the bonds alone": 362}, "other_conductivities_W_per_m_K": {"at 200 K": {"pure": 986, "with_defects": 183}, "at 400 K": {"pure": 344, "with_defects": 135}, "at 600 K": {"pure": 207, "with_defects": 105}, "with boundaries that limit free paths to 20 nm, at 300 K": {"pure": 39.1, "with_defects": 31.8}, "with boundaries that limit free paths to 100 nm, at 300 K": {"pure": 121, "with_defects": 71.2}, "with boundaries that limit free paths to 1000 nm, at 300 K": {"pure": 305, "with_defects": 109}}, "below_which_half_of_the_heat_is_carried_by_relaxation_times_at_300_K": {"frequency_THz": {"pure": 5.8}, "free_path_nm": {"pure": 510}}, "mean_scattering_rates_of_phonons_at_300_K_per_ns": {"2 THz": {"by_the_defects": 5.8, "by_their_mass_alone": 4.7, "by_their_bonds_alone": 0.028, "in_the_pure_crystal": 1.9}, "3 THz": {"by_the_defects": 170, "by_their_mass_alone": 72, "by_their_bonds_alone": 0.19, "in_the_pure_crystal": 8.5}, "4 THz": {"by_the_defects": 620, "by_their_mass_alone": 890, "by_their_bonds_alone": 0.92, "in_the_pure_crystal": 7.4}, "6 THz": {"by_the_defects": 79, "by_their_mass_alone": 120, "by_their_bonds_alone": 11, "in_the_pure_crystal": 22}, "8 THz": {"by_the_defects": 66, "by_their_mass_alone": 64, "by_their_bonds_alone": 77, "in_the_pure_crystal": 28}, "12 THz": {"by_the_defects": 69, "by_their_mass_alone": 64, "by_their_bonds_alone": 30, "in_the_pure_crystal": 91}}}, "lowest_resonance": {"frequency_THz": 3.6}, "the_guest's_neighbours": [{"to": "4 C", "distance_Å": 2.13, "stretching_constant_eV_per_Å2": 13.9}], "Si's_neighbours_in_the_pure_crystal": [{"to": "4 C", "distance_Å": 1.88, "stretching_constant_eV_per_Å2": 10.5}], "principal_stiffnesses_against_moving_that_atom_alone_eV_per_Å2": {"Bi": [28.5, 28.5, 28.5], "Si in the pure crystal": [27.0, 27.0, 27.0]}}, "PBEsol": {"mean_conductivity_at_300_K_without_free_carriers_W_per_m_K": {"pure": 463, "1e17 per cm³": 457, "1e18 per cm³": 425, "1e19 per cm³": 325, "1e20 per cm³": 146, "1e21 per cm³": 33.6}, "defects_per_cm3_that_lower_it_by": {"a tenth": 1.4e+18, "half": 3.5e+19}, "with_1e20_defects_per_cm3": {"fall_at_300_K_percent": 68, "added_thermal_resistivity_at_300_K_m_K_per_kW": 4.7, "conductivity_at_300_K_with_part_of_the_scattering_W_per_m_K": {"the change of mass alone": 144, "the change of the bonds alone": 322}, "other_conductivities_W_per_m_K": {"at 200 K": {"pure": 892, "with_defects": 173}, "at 400 K": {"pure": 306, "with_defects": 124}, "at 600 K": {"pure": 182, "with_defects": 94.4}, "with boundaries that limit free paths to 20 nm, at 300 K": {"pure": 37.5, "with_defects": 30.6}, "with boundaries that limit free paths to 100 nm, at 300 K": {"pure": 113, "with_defects": 67.7}, "with boundaries that limit free paths to 1000 nm, at 300 K": {"pure": 279, "with_defects": 103}}, "below_which_half_of_the_heat_is_carried_by_relaxation_times_at_300_K": {"frequency_THz": {"pure": 5.5}, "free_path_nm": {"pure": 510}}, "mean_scattering_rates_of_phonons_at_300_K_per_ns": {"2 THz": {"by_the_defects": 7.6, "by_their_mass_alone": 5.8, "by_their_bonds_alone": 0.037, "in_the_pure_crystal": 2.6}, "3 THz": {"by_the_defects": 350, "by_their_mass_alone": 110, "by_their_bonds_alone": 0.27, "in_the_pure_crystal": 8.7}, "4 THz": {"by_the_defects": 330, "by_their_mass_alone": 800, "by_their_bonds_alone": 1.3, "in_the_pure_crystal": 7.2}, "6 THz": {"by_the_defects": 67, "by_their_mass_alone": 100, "by_their_bonds_alone": 18, "in_the_pure_crystal": 25}, "8 THz": {"by_the_defects": 71, "by_their_mass_alone": 63, "by_their_bonds_alone": 83, "in_the_pure_crystal": 32}, "12 THz": {"by_the_defects": 71, "by_their_mass_alone": 69, "by_their_bonds_alone": 20, "in_the_pure_crystal": 100}}}, "lowest_resonance": {"frequency_THz": 3.4}, "the_guest's_neighbours": [{"to": "4 C", "distance_Å": 2.14, "stretching_constant_eV_per_Å2": 13.0}], "Si's_neighbours_in_the_pure_crystal": [{"to": "4 C", "distance_Å": 1.89, "stretching_constant_eV_per_Å2": 10.1}], "principal_stiffnesses_against_moving_that_atom_alone_eV_per_Å2": {"Bi": [26.1, 26.1, 26.1], "Si in the pure crystal": [25.2, 25.2, 25.2]}}}, "agreement": "At 300 K, 1e20 of these defects per cm³ lower the mean conductivity by 68% in r²SCAN, 70% in HSE06 and 68% in PBEsol. So the methods agree closely on the added resistivity, whose largest value is 1.06 times the smallest. Beside that of the Si that it replaces, the guest's mean stiffness is 5% higher in r²SCAN, 6% higher in HSE06 and 4% higher in PBEsol. In every method the change of mass alone scatters more than that of the bonds. The lowest resonance is at 3.6 THz in r²SCAN, 3.6 THz in HSE06 and 3.4 THz in PBEsol.", "structure": {"host": {"cell_in_Å": {"r²SCAN": {"a": 4.354}, "HSE06": {"a": 4.344}, "PBEsol": {"a": 4.358}}, "sites_in_r²SCAN": [["Si", "4a", 0.0, 0.0, 0.0], ["C", "4c", 0.25, 0.25, 0.25]], "starting_structure": "a measured one from the Crystallography Open Database"}, "the_guest's_place_in_r²SCAN_as_fractions_of_the_cell": [0.0, 0.0, 0.0], "nearby_atoms_in_r²SCAN_in_Å_from_the_guest_with_x_along_a_and_y_in_the_plane_of_a_and_b": [["Bi", 0.0, 0.0, 0.0], ["C", 1.24, 1.24, 1.24], ["C", -1.24, -1.24, 1.24], ["C", -1.24, 1.24, -1.24], ["C", 1.24, -1.24, -1.24], ["Si", 2.24, 2.24, 0.0], ["Si", -2.23, -2.23, 0.0], ["Si", -2.23, 0.0, -2.24], ["Si", 0.0, 2.24, -2.24], ["Si", 2.24, 0.0, 2.23], ["Si", 0.0, -2.23, 2.23], ["Si", 2.24, -2.23, 0.0], ["Si", 0.0, -2.23, -2.24], ["Si", 2.24, 0.0, -2.24], ["Si", -2.23, 2.24, 0.0], ["Si", -2.23, 0.0, 2.23], ["Si", 0.0, 2.24, 2.23]]}, "notes": {"on all the methods": ["These values are for this defect alone, spread at random, with no clusters or precipitates. The higher concentrations may be far more than the crystal can dissolve.", "A charged defect comes with free carriers or with other defects that balance its charge, and their own scattering is left out, as is any heat that carriers conduct. For a shallow dopant, the free carriers can scatter more than the dopant does.", "The charge's pull on the ions is included only within the supercell. In 16 tests in r²SCAN, carrying it on to 11 Å by Coulomb's law typically raised the added resistivity by about 10% (from −4 to +21%), so it's probably a little low here, unless other charges screen that pull. The rates at the lowest frequencies typically rose by half, and at most nearly threefold, while some others fell. In 56 more tests it moved the lowest resonance by over 10% in about a tenth, and at most by a factor of two.", "Spin–orbit coupling is left out.", "In r²SCAN, the added resistivity at 1e20 per cm³ changes by 7.5% without the finest mesh of wavevectors, by relaxation times, and by 0.56% if the second neighbours' own force constants come from the strain alone.", "In the small supercell, one k-point leaves a force of up to 0.20 eV/Å in r²SCAN on the structure that was relaxed with several. So the defect feels its periodic images strongly there, and the other methods' differences from r²SCAN are less sure.", "The pure crystal's own force constants and scattering rates were calculated once beforehand, in 93 core-hours, which the runs below leave out.", "VASP prints its BRMIX warning once in a charged cell's first, rough run, since that starts from neutral atoms' density. That one is harmless."]}, "run_times": ["r²SCAN relaxation in VASP, 2 runs (64 to 216 atoms): 209 to 435 s each on 32 vCPUs (Intel Xeon).", "r²SCAN relaxation in VASP (64 atoms): 52 s on 16 vCPUs (AMD EPYC).", "r²SCAN force constants in VASP (64 atoms): 337 s on 16 vCPUs (AMD EPYC).", "the change in the force constants, and the supercell's stability, 4 runs: 2 s each on 4 vCPUs (AMD EPYC, Intel Xeon).", "r²SCAN force constants in VASP, 2 runs (216 atoms): 544 to 1,144 s each on 32 vCPUs (AMD EPYC, Intel Xeon).", "the T-matrix, and the Boltzmann equation in phono3py, 3 runs: 351 to 480 s each on 16 vCPUs (AMD EPYC).", "the scattering's phase shifts, for any resonances, 3 runs: 76 to 77 s each on 16 vCPUs (AMD EPYC).", "HSE06 relaxation in VASP (64 atoms): 166 s on 16 vCPUs (AMD EPYC).", "HSE06 force constants in VASP (64 atoms): 531 s on 16 vCPUs (Intel Xeon).", "PBEsol relaxation in VASP (64 atoms): 49 s on 16 vCPUs (AMD EPYC).", "PBEsol force constants in VASP (64 atoms): 97 s on 16 vCPUs (Intel Xeon)."]}